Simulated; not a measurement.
{"formula": "BaZnAs", "space_group": "C2/m", "property": "optical response and colour of a metal", "method": {"name": "r²SCAN+rVV10", "program": "dft", "known_error": "In our tests on 21 metals, its reflectance near 633 nm missed the measured one by 4 percentage points in the median, but by 19 to 28 in copper, TiN and AuAl₂, and in an earlier test by 38 in VN."}, "notes": ["The spectrum is that of independent particles, without local fields or spin–orbit coupling. The free electrons' damping isn't calculated, but taken as 0.1 eV. The transitions between bands are smeared by 0.1 eV, and their lifetimes, which would smooth peaks and dips, are left out.", "A reflectance is a flat surface's at normal incidence, and the colour is that of its mirror reflection in daylight. They and ε are means over polarisations. The film is free-standing and has that mean ε, and the sunlight is AM1.5G. The sphere is far smaller than the wavelength, and a value for a range is a mean over photon energy."], "caution": "Some of these results are doubtful; see the notes after them.", "structure": {"cell": {"a": 11.784, "b": 4.312, "c": 6.832, "beta": 92.31}, "sites": [["Ba", "4i", 0.1364, 0, 0.266], ["Zn", "4i", 0.4186, 0, 0.1184], ["As", "4i", 0.1562, 0, 0.7551]], "relaxed_in": "r²SCAN+rVV10", "starting_structure": "a calculated one from the Alexandria database"}, "values": {"unscreened_plasma_energy_of_free_electrons_eV": null, "polarisation_of_plasmon_and_onset": "none, as they are those of the mean ε", "lowest_plasmon_eV": null, "interband_onset_eV": 0.5, "reflectance_percent": {"450 nm": 39, "550 nm": 37, "633 nm": 35, "650 nm": 35}, "permittivity_at_633_nm": {"ε1": 12, "ε2": 7.2}, "interband_ε2": {"0.5 eV": 1.0, "0.75 eV": 1.8, "1 eV": 3.0, "1.25 eV": 6.6, "1.5 eV": 7.7, "2 eV": 7.4, "3 eV": 13, "5 eV": 7.7}, "colour_CIELAB": {"L*": 67, "a*": -2, "b*": -3, "C*": 3}, "sunlight_absorbed_by_an_opaque_piece_percent": 64, "daylight_through_a_10_nm_film_percent": 39, "width_of_hyperbolic_range_eV": 0.0, "absorption_of_a_small_sphere_in_water_um2_per_um3": {"400 to 700 nm": 9.3, "700 to 1350 nm": 2.7}, "mean_interband_ε2_from_800_to_2500_nm": 4.1}, "ground_state": {"method": "r²SCAN+rVV10", "program": "dft", "energy_above_hull_meV_per_atom": 107, "magnetic_order": "none"}, "notes_on_the_results": {"notes": ["In this method it is a semimetal, whose few free carriers depend on how the Fermi level is smeared. Their plasma energy comes out about 0.5 eV (0.7 at 28° from a, 0.6 along b and 0.3 at 30° from c), which is too rough to count as a value, and the plasmon gets none either.", "Up to 8 eV, the mean ε₂ of the transitions between bands has a local peak of 13 at 3.1 eV. It first reaches 1 at 0.50 eV.", "At 633 nm, depending on the polarisation, the reflectance runs from 32 to 40%, a contrast of 9 points by the unrounded values.", "The absorption of a small sphere of it in water has no strong, clear peak between 0.5 and 5 eV, but rises to 56 μm² per μm³ by 5 eV. The sphere's plasmon needs ε₁ near −3.5 and a small ε₂.", "From 3.36 eV to 5.93 eV, ε₁ is negative for one polarisation and positive for another. But to count as hyperbolic it has to be larger in size than ε₂ in both, and no such range is 0.05 eV wide. Within that stretch it comes nearest at 4.90 eV, where ε is −3.2 + 7.8i along b and 2.8 + 6.8i at 45° from c.", "The remaining notes are on the crystal's structure and ground state.", "The ground state's bands, in r²SCAN+rVV10, touch or overlap only slightly, and that functional can close a real gap."]}, "run_times": {"this_property": ["r²SCAN+rVV10 single point with independent-particle optics (6 atoms, 384 k-points, 96 bands, k·p interpolation between the k-points): 1.8 min on 4 vCPUs (AMD EPYC)."]}}